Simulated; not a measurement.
{"formula": "Cu2HgSiSe1.5S2.5", "space_group": "Pmn2_1", "property": "random alloy", "of": {"alloy": "Cu2HgSi(Se1-xSx)4", "x": 0.625}, "method": {"name": "r²SCAN on a special quasirandom cell of 96 atoms, at 0 K and without the entropy of mixing; the gap is HSE06's without spin–orbit coupling, self-consistent on one k-point, plus what a dense mesh adds in the end members, and with degenerate band edges averaged", "program": "The DFT code, and icet 4.0 for the arrangement", "known_error": "In our tests on 80 compounds of Cu or Ag, HSE06 missed the measured gap by 0.35 eV on average, and was usually too narrow; in 15 alloys, mostly of tetrahedral semiconductors, its bowing was 0.2 eV off on average."}, "notes": ["The distances are means over each shared site's 4 nearest atoms.", "Se is spread evenly over 3 kinds of site, though real atoms may prefer one."], "caution": "Some of these results are doubtful; see the notes after them.", "structure": {"cell": {"a": 7.767, "b": 6.588, "c": 6.383}, "sites": [["Cu", "4b", 0.25, 0.1734, 0], ["Hg", "2a", 0, 0.6504, 0.0041], ["Si", "2a", 0, 0.3192, 0.495], [{"Se": 0.375, "S": 0.625}, "2a", 0, 0.2882, 0.8381], [{"Se": 0.375, "S": 0.625}, "2a", 0, 0.6451, 0.4102], [{"Se": 0.375, "S": 0.625}, "4b", 0.2241, 0.1584, 0.3642]], "relaxed_in": "r²SCAN", "starting_structure": "one between the relaxed Cu2HgSiSe4 and Cu2HgSiS4, both begun in the structure of Cu2HgSiSe4, which is a calculated one from the Materials Project"}, "values": {"band_gap_eV": 1.41, "band_gap_with_spin_orbit_eV": null, "gap_type": null, "valence_top_at": "Γ", "conduction_bottom_at": "Γ", "bowing_at_this_x_eV": 0.02, "end_members_gaps_in_this_structure_eV": {"Cu2HgSiSe4": 1.05, "Cu2HgSiS4": 1.64}, "mixing_energy_meV_per_atom": 5.4, "interaction_parameter_eV_per_shared_site": 0.046, "formation_energy_eV_per_atom": -0.436, "density_g_per_cm3": 5.64, "volume_Å3_per_atom": 20.41, "volume_above_vegards_law_percent": 0.0, "mean_nearest_neighbour_distances_Å": {"Cu–Se": 2.43, "Cu–S": 2.3, "Hg–Se": 2.65, "Hg–S": 2.6, "Si–Se": 2.29, "Si–S": 2.15}}, "ground_state": {"method": "r²SCAN", "program": "dft", "energy_above_hull_meV_per_atom": 28}, "notes_on_the_results": {"notes": ["The direct and indirect gaps are too close to tell which is the smaller.", "The gap with spin–orbit coupling has no value, since an end member's gap in r²SCAN is too narrow for the coupling's change to be told. Taken as it stands, the coupling's change of −0.01 eV would give 1.40 eV.", "Among measured and predicted phases the hull is of Cu5Si2S7 (C2), Hg2SiSe4 (I-4), Cu2HgSiSe4 (Pmn2_1), HgSe (P3_221) and Hg, and lies 23 meV per atom below the end members in this structure, from which the mixing energy is taken.", "The structure is the supercell's average, in Cu2HgSiSe4's symmetry, and the atoms lie up to 0.23 Å from its sites. A learned potential took the relaxation's first steps, and DFT finished it.", "The formation energy is relative to fcc Cu, solid Hg, diamond Si, orthorhombic S₈ and trigonal Se.", "The Cu₅Si₂S₇ on the hull lies 8 meV per atom below a measured form, which is in space group Cc (COD 2107232).", "The HgSe on the hull lies 5 meV per atom below its usual form, which is in space group F-43m (COD 9000047)."]}, "run_times": {"this_property": ["r²SCAN single point, 6 runs (16 atoms): from 11 s (36 k-points, light settings) to 33 s (120 k-points) on 4 vCPUs (AMD EPYC), summing to 2.1 min.", "r²SCAN relaxation (16 atoms, 54 k-points, 5 steps): 11 s on 16 vCPUs (AMD EPYC).", "r²SCAN single point with band energies (16 atoms, 72 k-points, bands at 93 k-points): 20 s on 16 vCPUs (AMD EPYC).", "r²SCAN single point with band energies (16 atoms, 72 k-points, bands at 4 k-points): 22 s on 4 vCPUs (AMD EPYC).", "r²SCAN+SOC single point with band energies, 2 runs (16 atoms, 36 k-points): 23 s (with a search for the band edges over many further k-points) and 37 s (bands at 13 k-points) on 16 vCPUs (AMD EPYC).", "The learned potential PET-MAD, first guess at the structure, which DFT may not use (16 atoms): 18 s on 4 vCPUs (Intel Xeon).", "r²SCAN single point, 5 runs (16 atoms): from 32 s to 55 s (both of those: 48 k-points) on 4 vCPUs (Intel Xeon), summing to 3.4 min.", "r²SCAN relaxation, 2 runs (5 steps): 11 s (16 atoms, 72 k-points) and 3.0 min (96 atoms, 2×2×2 k-mesh) on 16 vCPUs (Intel Xeon).", "r²SCAN single point with band energies, 2 runs: 18 s (16 atoms, 72 k-points, bands at 95 k-points) and 37 s (96 atoms, 1 k-point, bands at 2 k-points) on 16 vCPUs (Intel Xeon).", "r²SCAN single point with band energies, 3 runs (16 atoms): from 13 s (6 k-points, bands at 3 k-points) to 27 s (72 k-points, bands at 4 k-points) on 4 vCPUs (Intel Xeon), summing to 60 s.", "The learned potential PET-MAD, relaxations of the shaken end members, with the choice of their supercell (96 atoms): 67 s on 4 vCPUs (AMD EPYC).", "HSE06 single point with band energies, 4 runs (16 atoms, bands at 3 k-points): from 28 s (6 k-points) to 1.8 min (54 k-points) on 16 vCPUs (Intel Xeon), summing to 4.3 min.", "icet and the learned potential PET-MAD, search for a special quasirandom structure, and its relaxation to start DFT from (96 atoms): 53 s on 4 vCPUs (AMD EPYC).", "r²SCAN+SOC single point with band energies, 2 runs (16 atoms, 6 k-points, bands at 3 k-points): 42 to 64 s each on 4 vCPUs (Intel Xeon).", "HSE06 single point with unfolded bands (96 atoms, 1 k-point, bands at 2 k-points): 29 min on 32 vCPUs (Intel Xeon).", "Together these used 19 vCPU-hours.", "Of these, the runs added for a random alloy's supercell (methods run: r²SCAN, a learned potential, HSE06, r²SCAN+SOC) used 19 vCPU-hours.", "A calculation may also rest on runs that weren't added for it.", "Its runs, timed or not, include those on its pure end members."]}}